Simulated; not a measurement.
{"formula": "CaNiGa4", "space_group": "Cmcm", "property": "relaxed structure and formation energy", "method": {"name": "r²SCAN", "program": "dft", "known_error": "On alloys and other crystals with few anions or none in our tests, it missed measured formation enthalpies by 0.05 eV per atom and volumes by 1.5% on average. Its competing phases and elements may have used any of our builds. Put on one zero, their energies agreed within 0.13 meV per atom in nine of ten, but about one magnetic run in fifty ended in another state."}, "notes": ["A learned potential took the relaxation's first steps, and DFT finished it. No distortion of lower symmetry was looked for, except any that an order of spins or orbitals brings, so the crystal may be unstable against one.", "The hull is built from a list of measured and predicted phases of these elements, in the same method. Most of those were relaxed by a learned potential and then loosely by DFT, which in a few left the potential's cell as it was.", "In our tests the cohesive energies of 22 transition metals missed by 0.4 eV per atom on average, and a compound carries its elements' errors in proportion.", "The states at the Fermi level are averaged over about 0.1 eV.", "A label such as Ga1 counts that element's sites, in the structure's order.", "The formation energy is relative to fcc Ca, ferromagnetic fcc Ni and α-Ga.", "Our list of phases has no other structure of this formula, so none was compared."], "structure": {"cell": {"a": 4.073, "b": 15.355, "c": 6.578}, "sites": [["Ca", "4c", 0, 0.3785, 0.25], ["Ni", "4c", 0, 0.7234, 0.25], ["Ga", "4a", 0, 0, 0], ["Ga", "4c", 0, 0.5716, 0.25], ["Ga", "8f", 0, 0.1876, 0.0526]], "relaxed_in": "r²SCAN", "before_relaxation": {"source": "a calculated one from the Open Quantum Materials Database", "space_group": "Cmcm", "cell": {"a": 4.119, "b": 15.464, "c": 6.668}, "sites": [["Ca", "4c", 0, 0.3781, 0.25], ["Ni", "4c", 0, 0.724, 0.25], ["Ga", "4a", 0, 0, 0], ["Ga", "4c", 0, 0.5712, 0.25], ["Ga", "8f", 0, 0.1873, 0.0525]]}}, "values": {"formation_energy_eV_per_atom": -0.449, "energy_above_hull_meV_per_atom": 42, "cohesive_energy_eV_per_atom": 3.46, "band_gap_eV": 0.0, "states_at_fermi_level_per_eV_per_atom": 0.31, "unenhanced_sommerfeld_coefficient_mJ_per_K2_per_mol_of_atoms": 0.73, "density_g_per_cm3": 6.1, "volume_Å3_per_atom": 17.14, "magnetic_order": "none", "dimensions_of_bonding": 3, "is_polar": false, "nearest_neighbours_Å": {"Ni–Ga": 2.33, "Ga–Ga": 2.6, "Ca–Ga": 2.97}, "neighbours": {"Ca": "13 Ga at 2.97 to 3.38 Å and 2 Ni at 3.13 Å", "Ni": "7 Ga (1 at 2.33, 2 at 2.41 and 4 at 2.48 Å) and 2 Ca at 3.13 Å", "Ga1": "8 Ga (4 at 2.84, 2 at 2.90 and 2 at 3.29 Å) and 4 Ca at 3.21 Å [distorted cuboctahedron]", "Ga2": "1 Ni at 2.33 Å, 8 Ga (4 at 2.84 and 4 at 3.00 Å) and 3 Ca (1 at 2.97 and 2 at 3.38 Å) [distorted cuboctahedron]", "Ga3": "3 Ni (1 at 2.41 and 2 at 2.48 Å), 6 Ga at 2.60 to 3.00 Å and 3 Ca (2 at 3.02 and 1 at 3.21 Å)"}, "shortest_distances_of_other_pairs_Å": {"Ni–Ni": 3.95}, "lowest_mixture_of_other_formulas": [{"formula": "Ni2Ga3", "space_group": "P-3m1", "share_of_atoms": 0.417, "formation_energy_eV_per_atom": -0.426, "structure_is_from": "the Materials Project"}, {"formula": "CaGa2", "space_group": "P6_3/mmc", "share_of_atoms": 0.375, "formation_energy_eV_per_atom": -0.601, "structure_is_from": "the Materials Project"}, {"formula": "CaGa4", "space_group": "I4/mmm", "share_of_atoms": 0.208, "formation_energy_eV_per_atom": -0.422, "structure_is_from": "the Materials Project"}], "energy_above_that_mixture_meV_per_atom": 42}, "notes_on_the_results": {"notes": ["The relaxed crystal is itself among the listed phases, one from OQMD.", "No lower state came from starting with parallel or opposed spins."]}, "run_times": {"relaxation_and_ground_state": ["The learned potential PET-OMat, first guess at the structure, which DFT may not use (12 atoms): 13 s on 4 vCPUs (AMD EPYC).", "r²SCAN single point, 8 runs (12 atoms): from 14 s (200 k-points, light settings) to 38 s (162 k-points, spin-polarised, light settings) on 4 vCPUs (AMD EPYC), summing to 3.0 min.", "r²SCAN single point, 5 runs: from 8 s (24 atoms, 100 k-points, spin-polarised, light settings) to 23 s (24 atoms, 96 k-points, spin-polarised, light settings) on 16 vCPUs (AMD EPYC), summing to 81 s.", "r²SCAN relaxation, 2 runs (12 atoms): 13 s (200 k-points, 6 steps) and 20 s (480 k-points, 4 steps) on 16 vCPUs (AMD EPYC).", "r²SCAN single point with band energies (12 atoms, 240 k-points, bands at 217 k-points): 17 s on 16 vCPUs (AMD EPYC).", "Together these used 48 vCPU-minutes."]}}